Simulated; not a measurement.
{"formula": "Sc2AuSi", "space_group": "Amm2", "property": "relaxed structure and formation energy", "method": {"name": "r²SCAN", "program": "our DFT code", "known_error": "On alloys and other crystals with few anions or none in our tests, it missed measured formation enthalpies by 0.05 eV per atom and volumes by 1.5% on average. Its competing phases and elements may have used any of our builds. Put on one zero, their energies agreed within 0.13 meV per atom in nine of ten, but about one magnetic run in fifty ended in another state."}, "notes": ["A learned potential took the relaxation's first steps, and DFT finished it. No distortion of lower symmetry was looked for, except any that an order of spins or orbitals brings, so the crystal may be unstable against one.", "The values with spin–orbit coupling rest on a further run, with no atom moved. All the others leave it out. In our tests on six compounds, our DFT code and VASP differed by 0.01 eV per atom on average in the coupling's effect on the formation energy.", "The hull is built from a list of measured and predicted phases of these elements, in the same method. Most of those were relaxed by a learned potential and then loosely by DFT, which in a few left the potential's cell as it was.", "In our tests the cohesive energies of 22 transition metals missed by 0.4 eV per atom on average, and a compound carries its elements' errors in proportion.", "The states at the Fermi level are averaged over about 0.1 eV.", "A label such as Sc1 counts that element's sites, in the structure's order.", "The formation energy is relative to hcp Sc (ferromagnetic in r²SCAN, unlike the real metal; the moments lower that metal by about 40 meV per Sc atom), fcc Au and diamond Si.", "Our list of phases has no other structure of this formula, so none was compared."], "values": {"formation_energy_eV_per_atom": -0.837, "energy_above_hull_meV_per_atom": 28, "cohesive_energy_eV_per_atom": 4.87, "band_gap_eV": 0.0, "states_at_fermi_level_per_eV_per_atom": 0.32, "unenhanced_sommerfeld_coefficient_mJ_per_K2_per_mol_of_atoms": 0.75, "density_g_per_cm3": 6.68, "volume_Å3_per_atom": 19.58, "magnetic_order": "none", "formation_energy_with_spin_orbit_eV_per_atom": -0.864, "band_gap_with_spin_orbit_eV": 0.0, "states_at_fermi_level_with_spin_orbit_per_eV_per_atom": 0.32, "dimensions_of_bonding": 3, "is_polar": true, "nearest_neighbours_Å": {"Au–Si": 2.62, "Sc–Si": 2.81, "Sc–Au": 2.82}, "neighbours": {"Sc1": "3 Au (1 at 2.82 and 2 at 2.97 Å), 4 Si at 2.84 Å and 6 Sc (2 at 3.52 and 4 at 3.54 Å)", "Sc2": "3 Si (1 at 2.81 and 2 at 2.98 Å), 4 Au at 2.84 Å and 6 Sc (2 at 3.52 and 4 at 3.54 Å)", "Au": "2 Si at 2.62 Å and 7 Sc (1 at 2.82, 4 at 2.84 and 2 at 2.97 Å)", "Si": "2 Au at 2.62 Å and 7 Sc (1 at 2.81, 4 at 2.84 and 2 at 2.98 Å)"}, "shortest_distances_of_other_pairs_Å": {"Au–Au": 3.82, "Si–Si": 3.82}, "lowest_mixture_of_other_formulas": [{"formula": "ScSi", "space_group": "Cmcm", "share_of_atoms": 0.5, "formation_energy_eV_per_atom": -0.87, "structure_is_from": "the Materials Project"}, {"formula": "ScAu", "space_group": "Cmcm", "share_of_atoms": 0.5, "formation_energy_eV_per_atom": -0.86, "structure_is_by_analogy": true}], "energy_above_that_mixture_meV_per_atom": 28}, "structure": {"cell": {"a": 4.029, "b": 3.818, "c": 10.185}, "sites": [["Sc", "2a", 0, 0, 0], ["Sc", "2b", 0.5, 0, 0.2834], ["Au", "2a", 0, 0, 0.7234], ["Si", "2b", 0.5, 0, 0.559]], "relaxed_in": "r²SCAN", "before_relaxation": {"source": "a calculated one from the Alexandria database", "space_group": "Amm2", "cell": {"a": 4.078, "b": 3.761, "c": 10.263}, "sites": [["Sc", "2a", 0, 0, 0], ["Sc", "2b", 0.5, 0, 0.2868], ["Au", "2a", 0, 0, 0.7244], ["Si", "2b", 0.5, 0, 0.5585]]}}, "notes_on_the_results": {"notes": ["The ScAu in the mixture lies 5 meV per atom below a measured form, which is in space group Pm-3m (COD 1510291).", "No lower state came from starting with parallel spins."]}, "run_times": {"relaxation_and_ground_state": ["The learned potential PET-MAD, first guess at the structure, which DFT may not use (4 atoms): 13 s on 4 vCPUs (AMD EPYC).", "Our DFT code, r²SCAN single point, 4 runs (4 atoms): from 5 s (420 k-points, light settings) to 9 s (420 k-points, spin-polarised, light settings) on 4 vCPUs (AMD EPYC), summing to 31 s.", "Our DFT code, r²SCAN relaxation (4 atoms, 480 k-points, 6 steps): 15 s on 4 vCPUs (AMD EPYC).", "Our DFT code, r²SCAN relaxation (4 atoms, 3,024 k-points, 3 steps): 13 s on 16 vCPUs (AMD EPYC).", "Our DFT code, r²SCAN single point with band energies (4 atoms, 560 k-points, bands at 428 k-points): 15 s on 4 vCPUs (AMD EPYC).", "Our DFT code, r²SCAN single point with density of states (4 atoms, 1,944 k-points): 33 s on 4 vCPUs (AMD EPYC).", "Our DFT code, r²SCAN+SOC single point with density of states (4 atoms, 1,944 k-points): 24 s on 16 vCPUs (AMD EPYC).", "Together these used 17 vCPU-minutes."]}}